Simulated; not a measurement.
{"series": "the step X–H + H in a bond of the channel → bare X + H₂, in a cell of charge +1 (X is the site's own atom), at the dangling bonds in a stack of HfO₂/SiO₂ on Si(001)", "what_changes": "the site", "about": "These values are gathered from the members' own records, and the series may have further members that aren't given here. A pair of members is compared in the methods that have both. The methods disagree on it if two put it in opposite orders, each by more than any stated margin, and it's otherwise too close to tell if one is within that margin. Signs are counted likewise. A percentage is null where the mean size is within the margin. Agreement between methods doesn't show that they're right.", "quantities": [{"quantity": "the barrier from the start, in eV", "methods_and_checks": ["Plane-wave PAW DFT, with waves that fade out about a cutoff of 510 eV and end at 561, the one k-point (¼, ¼, ¼) and 0.01 eV of Gaussian smearing. A learned potential proposed each route, and r²SCAN and HSE06 each relaxed its ends and its elastic band, unless a member's note says otherwise. The other hybrids are single points on HSE06's path, and the other functionals on r²SCAN's. Each member has its own lowest route, so the partner atoms can differ, as well as what the series changes. A route has a start and an end. Each is this route's own local minimum, with the reactants or the products side by side, and their lowest form can lie well under it. A site alone was relaxed once from the clean stack's structure, with no search for lower forms. Against 10 measured activation energies of H₂'s reaction with dangling bonds and of the H's loss, with zero-point terms, HSE06 was 0.35 eV off on average (16% of their size). That missed our marks, but beat predicting no change between like cases. The others' mean misses were: HISS 0.36 eV (17%), r²SCAN 0.39 eV (18%). At the Si and Ge of a channel, its barriers counted from H₂ in the gas were on average 0.33 eV too low (21%), and its energies to free an H atom 0.48 eV too high (18%). Some of the measured barriers count from H₂ dissolved in the oxide, which could move that first error by 0.1 eV (6%) either way. Those are all in Si, SiGe, SiC or SiO₂, and no other material's, passivant's or step's energy was checked. For HfO₂/SiO₂ on Si(001), the HSE06 barrier for holes from Si into amorphous SiO₂, as a mean over its interfaces, is 0.61 eV (14%) under the median of 4 laboratories' measurements. For HfO₂/SiO₂ on Si(001), the HSE06 barrier for holes from amorphous HfO₂ into amorphous SiO₂, as a mean over its interfaces, is 0.54 eV (53%) under the median of 2 laboratories' measurements. For HfO₂/SiO₂ on Si(001), the HSE06 barrier for electrons from the valence edge of Si into amorphous SiO₂, as a mean over its interfaces, is 0.63 eV (15%) under the median of 2 laboratories' measurements. "], "members": [{"member": "a dangling bond on Si, backed by three Si, at H104, 0.4 Å into the Si from interface 1, the upper (001) face of Si under SiO₂", "HSE06": 0.86, "HISS": 1.0, "r²SCAN": 0.86}, {"member": "a dangling bond on Si, backed by two Si and one O, at H102, 0.6 Å into the Si from interface 1, the upper (001) face of Si under SiO₂", "note": "In r²SCAN another route's start, with the reactants placed otherwise, lies 0.30 eV under this one's, so the barrier from there is that much higher.", "HSE06": 0.91, "HISS": 1.06, "r²SCAN": 0.89}, {"member": "a dangling bond on Si, backed by two Si and one O, at H114, 0.5 Å into the Si from interface 4, the lower (001) face of Si under SiO₂", "HSE06": 1.23, "HISS": 1.4, "r²SCAN": 1.19}], "agreement": {"margin": 0.05, "all methods": {"on_each_member's_sign": {"agree": 3, "disagree": 0}, "on_each_pair's_order": {"agree": 2, "disagree": 0, "too_close_to_tell": 1}}, "HISS against HSE06": {"on_each_member's_sign": {"agree": 3, "disagree": 0}, "on_each_pair's_order": {"agree": 2, "disagree": 0, "too_close_to_tell": 1}, "mean_difference": 0.153, "mean_absolute_difference_as_percent_of_the_mean_size": 15.3, "mean_absolute_difference_in_changes_between_members_as_percent_of_their_mean_size": 8.1}, "r²SCAN against HSE06": {"on_each_member's_sign": {"agree": 3, "disagree": 0}, "on_each_pair's_order": {"agree": 2, "disagree": 0, "too_close_to_tell": 1}, "mean_difference": -0.02, "mean_absolute_difference_as_percent_of_the_mean_size": 2.0, "mean_absolute_difference_in_changes_between_members_as_percent_of_their_mean_size": 10.8}}}, {"quantity": "the reverse barrier, in eV", "methods_and_checks": ["Plane-wave PAW DFT, with waves that fade out about a cutoff of 510 eV and end at 561, the one k-point (¼, ¼, ¼) and 0.01 eV of Gaussian smearing. A learned potential proposed each route, and r²SCAN and HSE06 each relaxed its ends and its elastic band, unless a member's note says otherwise. The other hybrids are single points on HSE06's path, and the other functionals on r²SCAN's. Each member has its own lowest route, so the partner atoms can differ, as well as what the series changes. A route has a start and an end. Each is this route's own local minimum, with the reactants or the products side by side, and their lowest form can lie well under it. A site alone was relaxed once from the clean stack's structure, with no search for lower forms. Against 10 measured activation energies of H₂'s reaction with dangling bonds and of the H's loss, with zero-point terms, HSE06 was 0.35 eV off on average (16% of their size). That missed our marks, but beat predicting no change between like cases. The others' mean misses were: HISS 0.36 eV (17%), r²SCAN 0.39 eV (18%). At the Si and Ge of a channel, its barriers counted from H₂ in the gas were on average 0.33 eV too low (21%), and its energies to free an H atom 0.48 eV too high (18%). Some of the measured barriers count from H₂ dissolved in the oxide, which could move that first error by 0.1 eV (6%) either way. Those are all in Si, SiGe, SiC or SiO₂, and no other material's, passivant's or step's energy was checked. For HfO₂/SiO₂ on Si(001), the HSE06 barrier for holes from Si into amorphous SiO₂, as a mean over its interfaces, is 0.61 eV (14%) under the median of 4 laboratories' measurements. For HfO₂/SiO₂ on Si(001), the HSE06 barrier for holes from amorphous HfO₂ into amorphous SiO₂, as a mean over its interfaces, is 0.54 eV (53%) under the median of 2 laboratories' measurements. For HfO₂/SiO₂ on Si(001), the HSE06 barrier for electrons from the valence edge of Si into amorphous SiO₂, as a mean over its interfaces, is 0.63 eV (15%) under the median of 2 laboratories' measurements. "], "members": [{"member": "a dangling bond on Si, backed by three Si, at H104, 0.4 Å into the Si from interface 1, the upper (001) face of Si under SiO₂", "HSE06": 0.46, "HISS": 0.51, "r²SCAN": 0.54}, {"member": "a dangling bond on Si, backed by two Si and one O, at H102, 0.6 Å into the Si from interface 1, the upper (001) face of Si under SiO₂", "note": "In r²SCAN another route's start, with the reactants placed otherwise, lies 0.30 eV under this one's, so the barrier from there is that much higher.", "HSE06": 0.72, "HISS": 0.78, "r²SCAN": 0.71}, {"member": "a dangling bond on Si, backed by two Si and one O, at H114, 0.5 Å into the Si from interface 4, the lower (001) face of Si under SiO₂", "HSE06": 0.85, "HISS": 0.93, "r²SCAN": 0.87}], "agreement": {"margin": 0.05, "all methods": {"on_each_member's_sign": {"agree": 3, "disagree": 0}, "on_each_pair's_order": {"agree": 3, "disagree": 0}}, "HISS against HSE06": {"on_each_member's_sign": {"agree": 3, "disagree": 0}, "on_each_pair's_order": {"agree": 3, "disagree": 0}, "mean_difference": 0.0633, "mean_absolute_difference_as_percent_of_the_mean_size": 9.4, "mean_absolute_difference_in_changes_between_members_as_percent_of_their_mean_size": 7.7}, "r²SCAN against HSE06": {"on_each_member's_sign": {"agree": 3, "disagree": 0}, "on_each_pair's_order": {"agree": 3, "disagree": 0}, "mean_difference": 0.03, "mean_absolute_difference_as_percent_of_the_mean_size": 5.4, "mean_absolute_difference_in_changes_between_members_as_percent_of_their_mean_size": 23.1}}}, {"quantity": "the reaction energy, in eV", "methods_and_checks": ["Plane-wave PAW DFT, with waves that fade out about a cutoff of 510 eV and end at 561, the one k-point (¼, ¼, ¼) and 0.01 eV of Gaussian smearing. A learned potential proposed each route, and r²SCAN and HSE06 each relaxed its ends and its elastic band, unless a member's note says otherwise. The other hybrids are single points on HSE06's path, and the other functionals on r²SCAN's. Each member has its own lowest route, so the partner atoms can differ, as well as what the series changes. A route has a start and an end. Each is this route's own local minimum, with the reactants or the products side by side, and their lowest form can lie well under it. A site alone was relaxed once from the clean stack's structure, with no search for lower forms. Against 10 measured activation energies of H₂'s reaction with dangling bonds and of the H's loss, with zero-point terms, HSE06 was 0.35 eV off on average (16% of their size). That missed our marks, but beat predicting no change between like cases. The others' mean misses were: HISS 0.36 eV (17%), r²SCAN 0.39 eV (18%). At the Si and Ge of a channel, its barriers counted from H₂ in the gas were on average 0.33 eV too low (21%), and its energies to free an H atom 0.48 eV too high (18%). Some of the measured barriers count from H₂ dissolved in the oxide, which could move that first error by 0.1 eV (6%) either way. Those are all in Si, SiGe, SiC or SiO₂, and no other material's, passivant's or step's energy was checked. For HfO₂/SiO₂ on Si(001), the HSE06 barrier for holes from Si into amorphous SiO₂, as a mean over its interfaces, is 0.61 eV (14%) under the median of 4 laboratories' measurements. For HfO₂/SiO₂ on Si(001), the HSE06 barrier for holes from amorphous HfO₂ into amorphous SiO₂, as a mean over its interfaces, is 0.54 eV (53%) under the median of 2 laboratories' measurements. For HfO₂/SiO₂ on Si(001), the HSE06 barrier for electrons from the valence edge of Si into amorphous SiO₂, as a mean over its interfaces, is 0.63 eV (15%) under the median of 2 laboratories' measurements. "], "members": [{"member": "a dangling bond on Si, backed by three Si, at H104, 0.4 Å into the Si from interface 1, the upper (001) face of Si under SiO₂", "HSE06": 0.4, "HISS": 0.49, "r²SCAN": 0.32}, {"member": "a dangling bond on Si, backed by two Si and one O, at H102, 0.6 Å into the Si from interface 1, the upper (001) face of Si under SiO₂", "note": "In r²SCAN another route's start, with the reactants placed otherwise, lies 0.30 eV under this one's, so the barrier from there is that much higher.", "HSE06": 0.19, "HISS": 0.28, "r²SCAN": 0.18}, {"member": "a dangling bond on Si, backed by two Si and one O, at H114, 0.5 Å into the Si from interface 4, the lower (001) face of Si under SiO₂", "HSE06": 0.38, "HISS": 0.47, "r²SCAN": 0.33}], "agreement": {"margin": 0.05, "all methods": {"on_each_member's_sign": {"agree": 3, "disagree": 0}, "on_each_pair's_order": {"agree": 2, "disagree": 0, "too_close_to_tell": 1}}, "HISS against HSE06": {"on_each_member's_sign": {"agree": 3, "disagree": 0}, "on_each_pair's_order": {"agree": 2, "disagree": 0, "too_close_to_tell": 1}, "mean_difference": 0.09, "mean_absolute_difference_as_percent_of_the_mean_size": 27.8, "mean_absolute_difference_in_changes_between_members_as_percent_of_their_mean_size": 0.0}, "r²SCAN against HSE06": {"on_each_member's_sign": {"agree": 3, "disagree": 0}, "on_each_pair's_order": {"agree": 2, "disagree": 0, "too_close_to_tell": 1}, "mean_difference": -0.0467, "mean_absolute_difference_as_percent_of_the_mean_size": 14.4, "mean_absolute_difference_in_changes_between_members_as_percent_of_their_mean_size": 33.3}}}]}